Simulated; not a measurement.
{"film": "amorphous In–Ga–Zn oxide (In:Ga:Zn = 2:1:3)", "defect": "an oxygen vacancy", "method": "Plane-wave PAW DFT in VASP 6.6.1, with the potentials In_d, Ga_d_GW, Zn, O and H, at 450 eV, in a periodic amorphous cell of about 72 metal atoms, made self-consistent at the one k-point (¼, ¼, ¼). Each run begins with a rough one in PBEsol, which in a charged cell gives a BRMIX warning, as it starts from neutral atoms. Every run is a single point at a structure that r²SCAN relaxed in our DFT code, in a cell that a learned potential had quenched. A defect's structure is a minimum from a search about one site. It needn't be the lowest there, nor its charge the stable one. The cell has one defect for about 100 O, and a uniform background cancels any charge. Its O are matched to the perfect film's by the least movement, which also names any vacant site, and a distance from the defect is from the nearest of that site and its H. r²SCAN and LAK are meta-GGAs, and HSE06 is a screened hybrid. A shift is a core electron's binding energy, as XPS sees it, less its element's mean in the perfect cell. An initial-state shift has no hole, and is that of the depth of r²SCAN's 1s level, for the metals too. A shift with the hole comes from the cost in total energy of taking an electron from one atom's O 1s, In 3d, Ga 2p or Zn 2p shell and out of the cell, while the valence electrons relax, without spin, and the atoms and the other core electrons are held. That cost less the 1s level's depth is set against its mean over eight O, or two atoms of that metal, drawn at random from the perfect cell, and the difference is added to the initial-state shift. A defect's cell is aligned with the perfect one on the levels of the half of the atoms that lie furthest from the defect. The atoms described are any hydroxyl's O, the nearest metal to any H on metal and, where electrons are trapped, the nearby metal or pair of metals whose spheres gain most s electrons in r²SCAN. Beside an H, those must also match the metals that hold the electrons in our DFT code. If that leaves no O or no metal, the most changed one is added, which is that within 4 Å whose 1s level the defect moves most, up or down. In, Ga and Zn count as bonded to O within 2.65, 2.35 and 2.5 Å, and to H within 2.45, 2.2 and 2.25, and H to O within 1.3.", "film's_making": "The film is modelled by 7 cubic, periodic and stoichiometric cells of 162 atoms, with no surface and no hydrogen of their own. A learned potential cooled each from a melt, at 10 K/ps from 1,900 to 700 K, at no pressure. 3 more of this film's cells were dropped for beginning to crystallise. r²SCAN relaxed the cells to zero pressure, though a cube keeps a shear stress of about 1 GPa, and aged them: it put a vacancy (neutral, and +2) or a proton at each O, or a hydride beside each metal atom, relaxed, undid that and relaxed again, and kept any form that was over 0.04 eV lower with no O–O or metal–metal bond. A wider search can still find lower ones. A sputtered or ALD film isn't made so, and its structure may differ.", "known_errors": "An initial-state shift can have the wrong sign beside a defect: in our first 450 or so defects, r²SCAN's hole added 0.4 to 1.0 eV at a hydroxyl, and took 0.3 to 1.0 eV from a metal with trapped electrons, 0.2 ± 0.1 from a hydride's metal and 0.1 ± 0.2 from an O beside a vacancy. Beside a charged defect that was alone, with no free carriers, the shifts would be roughly 0.2 eV higher for each positive charge and lower for each negative one, which can be 100% of them, and that isn't added. The few drawn atoms leave the zero of the shifts with a hole unsure by about 0.04 eV, or 8% of a shift of 0.5 eV. In five defects' cells, a cutoff of 600 eV or four k-points moved r²SCAN's shifts by at most 0.01 eV, or 2% of their mean size. Between gases, such shifts were within about 5% of those of PySCF with all electrons, though each metal had only two or three gases. No larger cell was tried, and no second code has repeated a film.", "lab_check": "Against hydroxyls' measured O 1s shifts in eight crystalline hydroxides and oxyhydroxides, r²SCAN's were 14% (0.16 eV) off on average, mostly too small, which passes our bar of 25%. LAK's and HSE06's were 12% off. In amorphous InGaZnO₄, ZnGa₂O₄ and ZnAl₂O₄, seven separations of O 1s from a metal's line, less the same in that metal's own oxide, were 92% (0.23 eV) off in r²SCAN, which misses that bar, though the sources themselves scatter by 0.1 to 0.3 eV. The shifts of metal–metal bonds in GaSe and InSe had the right sign and were 33% too small, but are too few for a test. No shift at a vacancy or a hydride was checked.", "series": "XPS shifts: oxygen vacancies in amorphous In–Ga–Zn oxide (In:Ga:Zn = 2:1:3)", "cell": {"name": "cell 1, site 117", "atoms_with_no_defect": "In24 Ga12 Zn36 O90", "side_Å": 12.56, "film's_density_g/cm³": 6.06}, "charge": "+2", "metals_about_the_vacant_site_in_the_perfect_film": "In2Zn", "atoms_within_4_Å_of_the_defect_or_described_below,_by_their_numbers_in_this_cell,_xyz_in_Å": "the vacant site: 0.00 0.00 0.00; Zn 48: 1.79 0.54 0.96; In 20: 0.57 -1.35 -1.63; In 18: -1.38 0.15 1.89; O 158: 0.50 0.57 -2.55; O 118: 0.60 0.43 2.59; O 115: 0.73 -2.62 0.03; O 127: 2.53 -0.55 -0.88; O 74: -2.74 0.15 0.14; O 91: -1.28 2.17 1.23; O 97: 1.74 2.28 0.15; O 106: -1.50 -1.89 1.93; O 105: -1.60 -1.51 -2.45; In 2: 0.92 2.66 -1.79; Zn 65: -3.00 -1.37 -1.03; O 153: 3.05 -0.70 1.63; Zn 42: 0.39 3.33 1.14; In 21: -2.79 2.14 -0.59; In 7: -1.05 -3.47 0.67; O 107: -1.20 3.31 -1.42; O 154: -2.61 1.42 -2.63", "atoms": [{"line": "O 1s of atom 118", "is": "the most changed O within 4 Å", "neighbours_(and_how_many_O_each_metal_has)": "Zn at 2.02 Å (4 O), Zn at 2.04 Å (4 O), In at 2.12 Å (5 O), Zn at 2.21 Å (5 O)", "from_the_defect_Å": 2.69, "in_the_perfect_film": "Zn at 2.01 Å (4 O), Zn at 2.09 Å (5 O), In at 2.16 Å (6 O), In at 2.30 Å (6 O)", "moved_from_there_Å": 0.67, "initial-state_shift_in_r²SCAN_eV": 0.33, "of_which_the_change_from_the_perfect_film_eV": 0.57, "shift_with_the_hole_eV": {"r²SCAN": 0.04, "LAK": 0.03, "HSE06": 0.04}}, {"line": "In 3d of atom 18", "is": "the most changed metal within 4 Å", "neighbours": "O at 2.05, 2.12, 2.13, 2.17 and 2.22 Å; nearest metal Zn at 2.92 Å", "from_the_defect_Å": 2.35, "in_the_perfect_film": "O at 2.06, 2.12, 2.16, 2.17, 2.27 and 2.34 Å; nearest metal Zn at 3.05 Å", "moved_from_there_Å": 0.24, "initial-state_shift_in_r²SCAN_eV": -0.08, "of_which_the_change_from_the_perfect_film_eV": 0.86, "shift_with_the_hole_eV": {"r²SCAN": -0.1, "LAK": -0.13, "HSE06": -0.06}}], "other_atoms_within_4_Å": {"columns": "the atom (and its neighbours), its distance from the defect in Å, its initial-state shift in r²SCAN, and the change in that from the perfect film, in eV", "rows": ["Zn 48 (4 O) 2.11 0.68 0.77", "In 20 (5 O, was 6 O) 2.19 0.67 0.81", "O 158 (In3Zn) 2.66 0.57 0.56", "O 115 (In2Zn) 2.72 0.15 0.49", "O 127 (InGa2Zn) 2.74 0.75 0.30", "O 74 (In2Zn2) 2.75 0.18 0.34", "O 91 (In3Zn) 2.80 0.07 0.27", "O 97 (InZn3) 2.88 0.91 0.33", "O 106 (In2Zn) 3.09 -0.87 0.29", "O 105 (In2GaZn) 3.29 0.49 0.19", "In 2 (6 O) 3.34 0.04 0.02", "Zn 65 (4 O) 3.46 0.23 0.10", "O 153 (InGaZn2) 3.53 -0.10 -0.04", "Zn 42 (4 O) 3.55 0.43 0.16", "In 21 (6 O) 3.57 0.14 0.04", "In 7 (5 O) 3.68 -0.01 0.13", "O 107 (In4) 3.80 0.04 -0.02", "O 154 (In3Ga) 3.97 -0.14 0.08"]}, "initial-state_shifts_in_r²SCAN_of_the_cell's_89_O": {"mean_change_from_the_perfect_film_of_the_12_within_4_Å_eV": 0.28, "greatest_eV": {"here": 0.91, "at_the_same_sites_in_the_perfect_film": 0.59}, "number_over_+0.8_eV": {"here": 1, "at_the_same_sites_in_the_perfect_film": 0}}, "rough_addition_to_the_shifts_beside_the_defect_if_it_were_alone,_with_no_background_or_free_carriers,_as_a_point_charge_in_the_film's_calculated_static_permittivity_eV": 0.37, "mean_seconds_for_one_hole_on_16_vCPUs,_with_the_last_two_starting_from_r²SCAN's_orbitals": {"the start in PBEsol": 194, "r²SCAN": 364, "LAK": 409, "HSE06": 2598}, "run_times": ["r²SCAN ground state, with core levels and field gradients, in VASP, 2 runs (161 to 162 atoms): 453 to 709 s each on 16 vCPUs (AMD EPYC).", "single points with a core hole in r²SCAN, then LAK, then HSE06, in VASP, 2 runs (161 atoms): 2,980 to 4,154 s each on 16 vCPUs (AMD EPYC, Intel Xeon).", "LAK ground state, with core levels and field gradients, in VASP (161 atoms): 512 s on 16 vCPUs (AMD EPYC).", "HSE06 ground state, with core levels and field gradients, in VASP (161 atoms): 3,875 s on 16 vCPUs (AMD EPYC)."]}